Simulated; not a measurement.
{"formula": "Ba3RuO6", "space_group": "P2_1/c", "property": "electronic permittivity and Born charges", "method": {"name": "HSE06 perturbation theory, with the ions held, on the structure from r²SCAN, in its magnetic order", "program": "dft", "known_error": "In our tests of HSE06 on 15 magnetic insulators, beside four in which it gave no value or didn't finish, the electronic permittivity was typically 6% from the measured one, and no crystal's mean error was much over 10%, except in two compounds of Eu, whose values were 20 and 51% too high, but no tested crystal had a moment on a 4d or 5d metal."}, "notes": ["The indices and the reflectance, at normal incidence, hold well below the gap and above the vibrations, and the polarisability is by Clausius and Mossotti's relation. A single permittivity is a mean over directions, and the single index and the reflectance follow from the mean electronic permittivity. The principal indices are listed lowest first, and the birefringence is their spread.", "Tensors have x along a and y in the plane of a and b, and a Born tensor is that of the atom at its site's listed position, with a row for each direction of the field. An element's sites are numbered in the structure's order.", "The structure's stability wasn't tested in HSE06.", "The remaining notes are on the crystal's structure and ground state.", "r²SCAN can choose the wrong magnetic order, or give one to a crystal that really has none."], "caution": "Some of these results are doubtful; see the notes after them.", "values": {"electronic_permittivity": 5.08, "refractive_index": 2.25, "principal_refractive_indices": [2.204, 2.256, 2.299], "birefringence": 0.095, "reflectance_below_the_gap": 0.148, "electronic_polarisability_Å3_per_formula_unit": 23.0, "electronic_permittivity_tensor": [[4.9, 0, -0.13], [0, 5.09, 0], [-0.13, 0, 5.24]], "born_charges_e": [{"site": "Ba1", "mean": 3.61, "tensor": [[3.75, -0.25, 0.82], [0.09, 3.45, -0.01], [-0.27, 0.04, 3.62]]}, {"site": "Ba2", "mean": 2.74, "tensor": [[2.65, -0.01, -0.23], [-0.23, 2.82, 0.12], [0.07, 0.11, 2.74]]}, {"site": "Ru", "mean": 7.19, "tensor": [[6.81, -0.49, 0.05], [-0.52, 7.22, -0.01], [-0.44, 0.09, 7.55]]}, {"site": "O1", "mean": -2.72, "tensor": [[-1.96, 0.1, -0.87], [0.09, -1.7, 0.08], [-0.84, -0.01, -4.5]]}, {"site": "O2", "mean": -2.66, "tensor": [[-3.23, 1.35, 0.38], [1.36, -3.0, -0.33], [0.65, -0.45, -1.77]]}, {"site": "O3", "mean": -2.76, "tensor": [[-2.74, 1.38, 0.29], [1.49, -3.47, -0.45], [0.46, -0.55, -2.05]]}]}, "structure": {"cell": {"a": 6.272, "b": 6.115, "c": 10.46, "beta": 123.67}, "sites": [["Ba", "2a", 0, 0, 0], ["Ba", "4e", 0.2732, 0.0251, 0.7568], ["Ru", "2d", 0.5, 0, 0.5], ["O", "4e", 0.2069, 0.0136, 0.294], ["O", "4e", 0.324, 0.7034, 0.0553], ["O", "4e", 0.3666, 0.2403, 0.553]], "relaxed_in": "r²SCAN", "starting_structure": "a calculated one from the Alexandria database"}, "ground_state": {"method": "r²SCAN", "program": "dft", "energy_above_hull_meV_per_atom": 57, "magnetic_order": "antiferromagnetic"}, "notes_on_the_results": {"notes": ["Where the gap without exact exchange is narrow or closed, as it is here, HSE06's electronic permittivity can be far off.", "The remaining notes are on the crystal's structure and ground state.", "Without a U, the gap in r²SCAN of a compound with moments on an open d shell can be several times too narrow.", "The ground state leaves out spin–orbit coupling, which is strong on Ru, and can change or remove the moments, and with them the order and any gap."]}, "run_times": {"this_property": ["HSE06 single point (40 atoms, 12 k-points, spin-polarised): 1.7 min on 16 vCPUs (AMD EPYC).", "HSE06 DFPT permittivity and Born charges with their ground state (40 atoms, 12 k-points, spin-polarised): 2.0 h on 32 vCPUs (AMD EPYC).", "Together these used 63 vCPU-hours."]}}